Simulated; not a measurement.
{"formula": "Ba2MgZn3", "space_group": "Cmcm", "property": "relaxed structure and formation energy", "method": {"name": "r²SCAN", "program": "dft", "known_error": "On alloys and other crystals with few anions or none in our tests, it missed measured formation enthalpies by 0.05 eV per atom and volumes by 1.5% on average. Its competing phases and elements may have used any of our builds. Put on one zero, their energies agreed within 0.13 meV per atom in nine of ten, but about one magnetic run in fifty ended in another state."}, "notes": ["A learned potential took the relaxation's first steps, and DFT finished it. No distortion of lower symmetry was looked for, except any that an order of spins or orbitals brings, so the crystal may be unstable against one.", "The hull is built from a list of measured and predicted phases of these elements, in the same method. Most of those were relaxed by a learned potential and then loosely by DFT, which in a few left the potential's cell as it was.", "The states at the Fermi level are averaged over about 0.1 eV.", "A label such as Zn1 counts that element's sites, in the structure's order.", "The formation energy is relative to bcc Ba, hcp Mg and hcp Zn.", "Our list of phases has no other structure of this formula, so none was compared."], "structure": {"cell": {"a": 16.341, "b": 8.055, "c": 5.347}, "sites": [["Ba", "8g", 0.1593, 0.3162, 0.25], ["Mg", "4c", 0, 0.674, 0.25], ["Zn", "4a", 0, 0, 0], ["Zn", "8g", 0.1316, 0.9169, 0.25]], "relaxed_in": "r²SCAN", "before_relaxation": {"source": "a calculated one from the Alexandria database", "space_group": "Cmcm", "cell": {"a": 16.351, "b": 8.162, "c": 5.406}, "sites": [["Ba", "8g", 0.157, 0.3164, 0.25], ["Mg", "4c", 0, 0.6688, 0.25], ["Zn", "4a", 0, 0, 0], ["Zn", "8g", 0.1347, 0.9138, 0.25]]}}, "values": {"formation_energy_eV_per_atom": -0.153, "energy_above_hull_meV_per_atom": 42, "cohesive_energy_eV_per_atom": 1.85, "band_gap_eV": 0.0, "states_at_fermi_level_per_eV_per_atom": 0.52, "unenhanced_sommerfeld_coefficient_mJ_per_K2_per_mol_of_atoms": 1.22, "density_g_per_cm3": 4.67, "volume_Å3_per_atom": 29.32, "magnetic_order": "none", "dimensions_of_bonding": 3, "is_polar": false, "nearest_neighbours_Å": {"Zn–Zn": 2.62, "Mg–Zn": 2.91, "Ba–Zn": 3.25}, "neighbours": {"Ba": "6 Zn at 3.25 to 3.88 Å, 3 Mg (2 at 3.73 and 1 at 3.88 Å) and 4 Ba (2 at 3.99 and 2 at 4.13 Å)", "Mg": "4 Zn (2 at 2.91 and 2 at 2.95 Å), 6 Ba (4 at 3.73 and 2 at 3.88 Å) and 2 Mg at 3.87 Å", "Zn1": "6 Zn (4 at 2.62 and 2 at 2.67 Å) and 2 Mg at 2.95 Å", "Zn2": "4 Zn (2 at 2.62 and 2 at 2.99 Å), 1 Mg at 2.91 Å and 4 Ba (1 at 3.25, 2 at 3.30 and 1 at 3.51 Å)"}, "lowest_mixture_of_other_formulas": [{"formula": "Ba2Zn3", "space_group": "Immm", "share_of_atoms": 0.536, "formation_energy_eV_per_atom": -0.215, "structure_is_from": "Alexandria"}, {"formula": "BaMg2", "space_group": "P6_3/mmc", "share_of_atoms": 0.25, "formation_energy_eV_per_atom": -0.097, "structure_is_from": "the Materials Project"}, {"formula": "BaZn5", "space_group": "Cmcm", "share_of_atoms": 0.214, "formation_energy_eV_per_atom": -0.26, "structure_is_from": "the Materials Project"}], "energy_above_that_mixture_meV_per_atom": 42}, "notes_on_the_results": {"notes": ["No lower state came from starting with parallel spins."]}, "run_times": {"relaxation_and_ground_state": ["The learned potential PET-MAD, first guess at the structure, which DFT may not use (12 atoms): 11 s on 4 vCPUs (AMD EPYC).", "r²SCAN single point, 3 runs (12 atoms): from 24 s (120 k-points, light settings) to 56 s (240 k-points) on 4 vCPUs (Intel Xeon), summing to 1.8 min.", "r²SCAN single point, 2 runs (12 atoms, 120 k-points, spin-polarised, light settings): 5 to 12 s each on 16 vCPUs (AMD EPYC).", "r²SCAN relaxation (12 atoms, 120 k-points, 7 steps): 15 s on 16 vCPUs (AMD EPYC).", "r²SCAN single point with band energies (12 atoms, 120 k-points, bands at 118 k-points): 16 s on 16 vCPUs (AMD EPYC).", "Together these used 21 vCPU-minutes."]}}